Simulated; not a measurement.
{"film": "amorphous In–Ga–Zn oxide (In:Ga:Zn = 1:1:4)", "defect": "an oxygen vacancy", "method": "Plane-wave PAW DFT in VASP 6.6.1, with the potentials In_d, Ga_d_GW, Zn, O and H, at 450 eV, in a periodic amorphous cell of about 72 metal atoms, made self-consistent at the one k-point (¼, ¼, ¼). Each run begins with a rough one in PBEsol, which in a charged cell gives a BRMIX warning, as it starts from neutral atoms. Every run is a single point at a structure that r²SCAN relaxed in our DFT code, in a cell that a learned potential had quenched. A defect's structure is a minimum from a search about one site. It needn't be the lowest there, nor its charge the stable one. The cell has one defect for about 100 O, and a uniform background cancels any charge. Its O are matched to the perfect film's by the least movement, which also names any vacant site, and a distance from the defect is from the nearest of that site and its H. r²SCAN and LAK are meta-GGAs, and HSE06 is a screened hybrid. A hyperfine coupling, as ESR or ENDOR sees it, is between the cell's one unpaired electron and a nucleus, with the atoms at rest, scalar relativity and no spin–orbit coupling. It has an isotropic (Fermi contact) part and a dipolar one, and its principal values include both. The core's polarisation is included for O, and left out for the metals. The nuclear g-factors are 5.586 for ¹H, −0.758 for ¹⁷O, 1.231 for ¹¹⁵In, 1.344 for ⁶⁹Ga and 0.350 for ⁶⁷Zn, from PySCF's table. An atom's spin is that within its own sphere, so the atoms' spins add up to less than one, and H's small sphere holds only about 37% of a neutral H atom's. The spread is the share of the atoms over which the spin lies, by the participation ratio of their spins' sizes. The pattern's standard deviation is that in field of all the ESR lines together, resolved splittings included, from the couplings of all the cell's In, Ga and H, taken as those isotopes, over all directions, at a g of 2 and in a much greater field. It isn't one line's width, and where one nucleus gives most of it, ESR may see separate lines. In, Ga and Zn count as bonded to O within 2.65, 2.35 and 2.5 Å, and to H within 2.45, 2.2 and 2.25, and H to O within 1.3.", "film's_making": "The film is modelled by 6 cubic, periodic and stoichiometric cells of 156 atoms, with no surface and no hydrogen of their own. A learned potential cooled each from a melt, at 10 K/ps from 1,900 to 700 K, at no pressure. 2 more of this film's cells were dropped for beginning to crystallise. r²SCAN relaxed the cells to zero pressure, though a cube keeps a shear stress of about 1 GPa, and aged them: it put a vacancy (neutral, and +2) or a proton at each O, or a hydride beside each metal atom, relaxed, undid that and relaxed again, and kept any form that was over 0.04 eV lower with no O–O or metal–metal bond. A wider search can still find lower ones. A sputtered or ALD film isn't made so, and its structure may differ.", "known_errors": "Such a form is almost never the stable one, and many sites have none. Of about 2,100, 99% lay over the mean of the two neighbouring charges in HSE06, and a neutral H atom by 1.7 to 3.2 eV. In eight small radicals in r²SCAN, each element's largest principal values were on average within 3% of those of PySCF with all electrons. In another, whose spin lies in a p orbital of O, r²SCAN's isotropic part there was 50% too large, and HSE06's 4%. At a Zn with spin in its d shell, the core's term that is left out can exceed the isotropic coupling. In six defects' cells in r²SCAN, four k-points moved the largest isotropic coupling by at most 3%, though in three the gap closed, so a larger cell, which wasn't tried, might not hold the electron so. LAK's and HSE06's values are at r²SCAN's structure, and would differ at their own. No second code has repeated a film.", "lab_check": "Against the largest principal values at ten nuclei, of interstitial Zn in ZnSe, H in CaF₂, muonium in MgO and the radicals ZnH, GaO and InO, HSE06's median miss was 5%, with eight within 30%, which passes our bars of 15% and three quarters. r²SCAN's was 5%, and LAK's 6%. But the only Ga and In among them, in GaO and InO, were 46 and 68% too small in HSE06, 30 and 44% in r²SCAN, and 10 and 12% in LAK. We found no measured coupling of a vacancy, or in a film.", "series": "Hyperfine couplings: oxygen vacancies in amorphous In–Ga–Zn oxide (In:Ga:Zn = 1:1:4)", "cell": {"name": "cell 4, site 118", "atoms_with_no_defect": "In12 Ga12 Zn48 O84", "side_Å": 12.52, "film's_density_g/cm³": 5.7}, "charge": "+1", "metals_about_the_vacant_site_in_the_perfect_film": "GaZn2", "atoms_within_4_Å_of_the_defect_or_described_below,_by_their_numbers_in_this_cell,_xyz_in_Å": "the vacant site: 0.00 0.00 0.00; Zn 59: 1.62 0.44 -0.75; Ga 18: 0.46 -1.72 0.60; Zn 34: -1.87 1.16 -0.51; O 148: -2.62 -0.57 -0.60; O 102: 2.06 -1.58 1.42; O 101: 1.35 2.31 -1.33; O 88: -0.83 -2.43 1.70; O 154: 2.11 -0.73 -2.29; O 151: 0.48 -3.11 -0.62; O 139: 3.38 0.71 0.01; Zn 68: 1.10 -2.41 -2.30; O 122: 1.82 2.29 1.99; Zn 47: 1.27 3.38 0.38; In 4: -2.83 -2.10 0.90; O 81: -1.94 2.46 -1.85; O 106: -2.76 2.27 0.77; Zn 28: -0.16 2.57 -2.60; O 143: 0.01 0.89 -3.57; In 9: 2.74 -1.30 3.40; In 8: -1.03 -4.46 -1.31", "electrons": "one more than O²⁻, OH⁻, H⁻ and H₂ need", "spin's_spread": {"r²SCAN": 0.056, "LAK": 0.056, "HSE06": 0.046}, "atom_with_the_most_spin_in_its_sphere": {"r²SCAN": "Ga 18", "LAK": "Ga 18", "HSE06": "Ga 18"}, "nuclei,_which_are_any_H_and_the_atoms_with_the_most_spin_or_contact_density": [{"nucleus": "⁶⁹Ga of atom 18", "neighbours": "O at 1.81, 1.83 and 1.85 Å; nearest metal Zn at 2.80 Å", "from_the_defect_Å": 1.88, "in_the_perfect_film": "O at 1.82, 1.82, 1.83 and 1.88 Å; nearest metal Ga at 2.97 Å", "moved_from_there_Å": 0.15, "spin_in_s,_p_and_d": {"r²SCAN": "0.051 0.082 0.011", "LAK": "0.052 0.080 0.010", "HSE06": "0.054 0.088 0.013"}, "isotropic_coupling_MHz": {"r²SCAN": 949, "LAK": 970, "HSE06": 997}, "principal_values_MHz": {"r²SCAN": [890, 894, 1062], "LAK": [909, 911, 1091], "HSE06": [936, 938, 1117]}}, {"nucleus": "¹⁷O of atom 102", "neighbours_(and_how_many_O_each_metal_has)": "Ga at 1.81 Å (3 O), Zn at 1.99 Å (4 O), In at 2.11 Å (6 O)", "from_the_defect_Å": 2.96, "in_the_perfect_film": "Ga at 1.82 Å (4 O), Zn at 1.97 Å (4 O), In at 2.08 Å (6 O)", "moved_from_there_Å": 0.09, "spin_in_s,_p_and_d": {"r²SCAN": "0.006 0.088 0.000", "LAK": "0.007 0.091 0.000", "HSE06": "0.007 0.085 0.000"}, "isotropic_coupling_MHz": {"r²SCAN": -54.9, "LAK": -58.8, "HSE06": -55.0}, "principal_values_MHz": {"r²SCAN": [-37.1, -37.7, -89.9], "LAK": [-41.6, -42.5, -92.2], "HSE06": [-37.7, -38.1, -89.2]}}, {"nucleus": "⁶⁷Zn of atom 59", "neighbours": "O at 1.94, 1.98 and 2.00 Å; nearest metal Ga at 2.80 Å", "from_the_defect_Å": 1.84, "in_the_perfect_film": "O at 1.89, 1.94, 1.99 and 2.08 Å; nearest metal Zn at 2.89 Å", "moved_from_there_Å": 0.17, "spin_in_s,_p_and_d": {"r²SCAN": "0.039 0.043 0.006", "LAK": "0.039 0.045 0.006", "HSE06": "0.042 0.045 0.005"}, "isotropic_coupling_MHz": {"r²SCAN": 174, "LAK": 168, "HSE06": 180}, "principal_values_MHz": {"r²SCAN": [165, 165, 190], "LAK": [159, 159, 186], "HSE06": [171, 172, 198]}}, {"nucleus": "¹⁷O of atom 151", "neighbours_(and_how_many_O_each_metal_has)": "Ga at 1.85 Å (3 O), Zn at 1.92 Å (4 O), In at 2.14 Å (6 O)", "from_the_defect_Å": 3.21, "in_the_perfect_film": "Ga at 1.88 Å (4 O), Zn at 1.92 Å (4 O), In at 2.12 Å (6 O)", "moved_from_there_Å": 0.08, "spin_in_s,_p_and_d": {"r²SCAN": "0.003 0.053 0.000", "LAK": "0.003 0.055 0.000", "HSE06": "0.003 0.051 0.000"}, "isotropic_coupling_MHz": {"r²SCAN": -23.6, "LAK": -25.7, "HSE06": -22.9}, "principal_values_MHz": {"r²SCAN": [-13.0, -13.1, -44.8], "LAK": [-15.3, -15.6, -46.2], "HSE06": [-12.3, -12.6, -43.9]}}, {"nucleus": "¹¹⁵In of atom 9", "neighbours": "O at 2.11, 2.16, 2.19, 2.30, 2.31 and 2.33 Å; nearest metal Zn at 3.01 Å", "from_the_defect_Å": 4.56, "in_the_perfect_film": "O at 2.08, 2.14, 2.20, 2.34, 2.34 and 2.36 Å; nearest metal Zn at 3.00 Å", "moved_from_there_Å": 0.06, "spin_in_s,_p_and_d": {"r²SCAN": "0.002 0.002 0.001", "LAK": "0.001 0.002 0.001", "HSE06": "0.002 0.002 0.001"}, "isotropic_coupling_MHz": {"r²SCAN": 51.4, "LAK": 40.6, "HSE06": 53.3}, "principal_values_MHz": {"r²SCAN": [48.3, 48.8, 57.0], "LAK": [37.5, 38.0, 46.1], "HSE06": [50.1, 50.5, 59.2]}}, {"nucleus": "¹¹⁵In of atom 8", "neighbours": "O at 2.13, 2.14, 2.18, 2.25, 2.30 and 2.64 Å; nearest metal Zn at 2.88 Å", "from_the_defect_Å": 4.76, "in_the_perfect_film": "O at 2.12, 2.15, 2.18, 2.26, 2.34 and 2.57 Å; nearest metal Zn at 2.91 Å", "moved_from_there_Å": 0.06, "spin_in_s,_p_and_d": {"r²SCAN": "0.001 0.000 0.000", "LAK": "0.001 0.000 0.000", "HSE06": "0.001 0.000 0.000"}, "isotropic_coupling_MHz": {"r²SCAN": 30.7, "LAK": 21.2, "HSE06": 31.1}, "principal_values_MHz": {"r²SCAN": [29.6, 29.9, 32.7], "LAK": [20.1, 20.4, 23.1], "HSE06": [29.9, 30.1, 33.2]}}], "ESR_pattern's_standard_deviation_mT": {"whole": {"r²SCAN": 38.6, "LAK": 39.2, "HSE06": 40.5}, "without_the_nucleus_that_adds_most": {"r²SCAN": 6.4, "LAK": 5.0, "HSE06": 6.6}}, "run_times": ["r²SCAN single point with spin, and hyperfine couplings, in VASP (155 atoms): 1,578 s on 16 vCPUs (AMD EPYC).", "LAK single point with spin, and hyperfine couplings, in VASP (155 atoms): 2,572 s on 16 vCPUs (Intel Xeon).", "HSE06 single point with spin, and hyperfine couplings, in VASP (155 atoms): 2,072 s on 32 vCPUs (Intel Xeon)."]}